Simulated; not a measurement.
{"formula": "Sr2Zn2Sb2O", "space_group": "P6_3/mmc", "property": "surface energy and band edges", "of": {"face": "(1 0 -1 1)", "termination": "half a plane of SrZn2, with O at 0.36 Å beneath it as cut"}, "method": {"name": "r²SCAN on a slab, with HSE06 for the band edges that are marked so", "program": "dft", "known_error": "In our tests on ten faces, ionisation energies were on average 0.4 eV off in HSE06 and 0.8 in r²SCAN, and up to 1.1 and 1.7 too low (MgO), and seven faces' affinities 0.3 and 0.4 eV off on average, and up to 0.9 and 1.2; the surface energy is untested."}, "notes": ["The cut leaves half of one plane on each side, and a face that ends in a whole plane can have very different values.", "The cut breaks 5.6 Sr–Sb (3.36 Å), 4.5 Sr–O (2.57 Å) and 4.5 Zn–Sb (2.68 Å) bonds per nm², besides 16.8 Sr–Zn (3.27 to 3.88 Å) contacts, for the two new faces together.", "The slab is bare and stoichiometric. A learned potential (PET-OMat) chose its cut and starting positions, from which r²SCAN relaxed it, with its middle held. A reconstruction may have been missed.", "The remaining notes are on the crystal's structure and ground state.", "The gap of an oxide of Zn, Cd, In or tetravalent Sn in r²SCAN is often half the real one.", "With spin–orbit coupling a gap in r²SCAN is usually too narrow, so it needn't be nearer the real one than the gap without."], "structure": {"cell": {"a": 4.458, "c": 19.675}, "sites": [["Sr", "2a", 0, 0, 0], ["Sr", "2b", 0, 0, 0.25], ["Zn", "4f", "1/3", "2/3", 0.1478], ["Sb", "4f", "1/3", "2/3", 0.6098], ["O", "2c", "1/3", "2/3", 0.25]], "relaxed_in": "r²SCAN", "starting_structure": "a guess, made by putting other elements into another crystal's structure, and relaxing or resizing it with learned potentials", "slab": {"atoms": 140, "thickness_A": 18.9, "surface_cell": {"a": 8.92, "b": 20.17, "gamma": 83.7}}}, "values": {"surface_energy_J_per_m2": 0.78, "ionisation_energy_eV": 3.1, "electron_affinity_eV": 2.18, "ionisation_energy_hse06_eV": 3.24, "electron_affinity_hse06_eV": 2.1, "gap_at_face_eV": 0.92, "tensile_surface_stress_averaged_over_directions_N_per_m": -0.2, "outer_atoms_move_out_from_slab_middle_A": {"Sr": -0.31, "Zn": -0.45}}, "ground_state": {"method": "r²SCAN", "program": "dft", "energy_above_hull_meV_per_atom": 0, "magnetic_order": "none"}, "notes_on_the_results": {"notes": ["The values leave out spin–orbit coupling, which takes the crystal's gap from 0.92 to 0.72 eV, and can move both band edges."]}, "run_times": {"this_property": ["The learned potential PET-OMat, first guess at the structure, which DFT may not use (14 atoms): 8 s on 4 vCPUs (AMD EPYC).", "The learned potential PET-OMat, screening and relaxations of candidate slabs, 3 runs (at most 128 atoms): from 34 s (1 face) to 5.4 min (15 faces) on 16 vCPUs (AMD EPYC), summing to 7.9 min.", "r²SCAN single point, 9 runs: from 25 s (28 atoms, 72 k-points) to 6.3 min (140 atoms, 8 k-points, cell with vacuum) on 16 vCPUs, summing to 15 min.", "r²SCAN single point, 4 runs (14 atoms): from 7 s (16 k-points, cell with vacuum) to 17 s (128 k-points) on 4 vCPUs (AMD EPYC), summing to 46 s.", "r²SCAN relaxation in a fixed cell (14 atoms, 25 k-points, cell with vacuum, 6 steps): 15 s on 4 vCPUs (AMD EPYC).", "r²SCAN relaxation in a fixed cell, 5 runs (cell with vacuum): from 18 s (28 atoms, 25 k-points, 2 steps) to 7.9 min (84 atoms, 6 k-points, 6 steps) on 16 vCPUs, summing to 17 min.", "r²SCAN single point with band energies, 3 runs (cell with vacuum): from 33 s (28 atoms, 49 k-points, bands at 16 k-points) to 12 min (140 atoms, 8 k-points, bands at 11 k-points) on 16 vCPUs, summing to 18 min.", "r²SCAN single point with band energies, 2 runs (14 atoms, bands at 1 k-point): 9 s (72 k-points) and 10 s (98 k-points) on 4 vCPUs (AMD EPYC).", "HSE06 single point (14 atoms, 72 k-points): 25 s on 16 vCPUs (AMD EPYC).", "HSE06 single point, 3 runs (cell with vacuum): from 28 s (14 atoms, 16 k-points) to 8.2 min (70 atoms, 3 k-points) on 16 vCPUs (Intel Xeon), summing to 13 min.", "Together these used 19 vCPU-hours.", "These runs were for 3 cuts of its faces together."]}}